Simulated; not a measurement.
{"formula": "La6Bi3SbSe2", "space_group": "C2/m", "property": "relaxed structure and formation energy", "method": {"name": "r²SCAN+rVV10", "program": "dft"}, "notes": ["A learned potential took the relaxation's first steps, and DFT finished it. No distortion of lower symmetry was looked for, except any that an order of spins or orbitals brings, so the crystal may be unstable against one.", "The values with spin–orbit coupling rest on a further run, with no atom moved. All the others leave it out.", "The hull is built from a list of measured and predicted phases of these elements, in the same method. Most of those were relaxed by a learned potential and then loosely by DFT, which in a few left the potential's cell as it was.", "Without spin–orbit coupling, which lowers free atoms of Tl, Pb, Bi and Po, the cohesive energy is too high.", "The states at the Fermi level are averaged over about 0.1 eV.", "A label such as La1 counts that element's sites, in the structure's order.", "Our list of phases has no other structure of this formula, so none was compared."], "structure": {"cell": {"a": 7.885, "b": 13.663, "c": 7.868, "beta": 109.54}, "sites": [["La", "4i", 0.2408, 0, 0.738], ["La", "8j", 0.2495, 0.3308, 0.7408], ["Bi", "2a", 0, 0, 0], ["Bi", "4g", 0, 0.3358, 0], ["Sb", "2d", 0, 0.5, 0.5], ["Se", "4h", 0, 0.1669, 0.5]], "relaxed_in": "r²SCAN+rVV10", "before_relaxation": {"source": "a calculated one from the Alexandria database", "space_group": "C2/m", "cell": {"a": 7.915, "b": 13.709, "c": 7.901, "beta": 109.51}, "sites": [["La", "4i", 0.2397, 0, 0.7365], ["La", "8j", 0.2492, 0.3306, 0.7397], ["Bi", "2a", 0, 0, 0], ["Bi", "4g", 0, 0.3361, 0], ["Sb", "2d", 0, 0.5, 0.5], ["Se", "4h", 0, 0.167, 0.5]]}}, "values": {"formation_energy_eV_per_atom": -1.655, "energy_above_hull_meV_per_atom": 12, "cohesive_energy_eV_per_atom": 5.09, "band_gap_eV": 0.0, "states_at_fermi_level_per_eV_per_atom": 0.38, "unenhanced_sommerfeld_coefficient_mJ_per_K2_per_mol_of_atoms": 0.9, "density_g_per_cm3": 7.23, "volume_Å3_per_atom": 33.29, "magnetic_order": "none", "formation_energy_with_spin_orbit_eV_per_atom": -1.649, "band_gap_with_spin_orbit_eV": 0.0, "states_at_fermi_level_with_spin_orbit_per_eV_per_atom": 0.39, "dimensions_of_bonding": 3, "is_polar": false, "nearest_neighbours_Å": {"La–Se": 3.15, "La–Sb": 3.2, "La–Bi": 3.24}, "neighbours": {"La1": "2 Se at 3.15 Å, 1 Sb at 3.20 Å and 3 Bi (1 at 3.24 and 2 at 3.26 Å)", "La2": "2 Se at 3.16 Å, 1 Sb at 3.21 Å and 3 Bi (1 at 3.25 and 2 at 3.27 Å)", "Bi1": "6 La (2 at 3.24 and 4 at 3.27 Å) [octahedron]", "Bi2": "6 La (2 at 3.25, 2 at 3.26 and 2 at 3.27 Å) [octahedron]", "Sb": "6 La (2 at 3.20 and 4 at 3.21 Å) [octahedron]", "Se": "6 La (2 at 3.15 and 4 at 3.16 Å) [SeLa₆ octahedron]"}, "lowest_mixture_of_other_formulas": [{"formula": "LaBi", "space_group": "Fm-3m", "share_of_atoms": 0.5, "formation_energy_eV_per_atom": -1.305, "structure_is_from": "the Materials Project"}, {"formula": "LaSe", "space_group": "Fm-3m", "share_of_atoms": 0.25, "formation_energy_eV_per_atom": -2.274, "structure_is_from": "the Materials Project"}, {"formula": "La3Sb2Se", "space_group": "Fddd", "share_of_atoms": 0.25, "formation_energy_eV_per_atom": -1.783, "structure_is_from": "Alexandria"}], "energy_above_that_mixture_meV_per_atom": 12}, "notes_on_the_results": {"notes": ["The formation energy is relative to double hcp La, rhombohedral Bi, rhombohedral Sb and trigonal Se.", "No lower state came from starting with parallel spins."], "on_the_method": {"known_error": "On compounds with a large volume per atom in our tests, it missed measured formation enthalpies by 0.06 eV per atom and volumes by 1.7% on average. Its competing phases and elements may have used any of our builds. Put on one zero, their energies agreed within 0.13 meV per atom in nine of ten, but about one magnetic run in fifty ended in another state."}}, "run_times": {"relaxation_and_ground_state": ["The learned potential PET-MAD, first guess at the structure, which DFT may not use (12 atoms): 9 s on 4 vCPUs (Intel Xeon).", "r²SCAN+rVV10 single point (12 atoms, 3×3×3 k-mesh, spin-polarised): 22 s on 4 vCPUs (AMD EPYC).", "r²SCAN+rVV10 single point, 4 runs (12 atoms): from 8 s (100 k-points, light settings) to 24 s (294 k-points) on 16 vCPUs (AMD EPYC), summing to 58 s.", "r²SCAN+rVV10 relaxation (12 atoms, 96 k-points, 4 steps): 10 s on 16 vCPUs (AMD EPYC).", "r²SCAN+rVV10 single point with band energies (12 atoms, 5×5×5 k-mesh, bands at 189 k-points): 30 s on 16 vCPUs (AMD EPYC).", "r²SCAN+rVV10 single point with density of states (12 atoms, 60 k-points, 480-point k-mesh for the density of states): 25 s on 16 vCPUs (AMD EPYC).", "r²SCAN+rVV10+SOC single point with density of states (12 atoms, 60 k-points, 480-point k-mesh for the density of states): 80 s on 16 vCPUs (AMD EPYC).", "Together these used 56 vCPU-minutes."]}}